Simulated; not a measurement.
{"film": "NiSi2", "face": "NiSi₂(111)", "precursor": "Ni(EtCp)2", "co_reactants": ["SiCl4", "H2"], "abbreviations": {"EtCpH": "1-ethylcyclopentadiene, C7H10", "EtCp": "ethylcyclopentadienyl, C7H9"}, "about": "A calculated cycle of thermal atomic layer deposition (ALD), in growth on one face of the film itself, so it says nothing of nucleation on another material. Its values are calculated, and use a measurement only where they say so. The precursor and the process may never have been tried, and volatility wasn't calculated. * marks an adsorbed species, (g) a gas and (s) a solid. Formulas show which atoms are joined, and no multiple bonds.", "caveat": "In rev-vdW-DF2's tests of this slab with Cl, CO and an adatom, a finer k-mesh than the energies' moved an energy of adsorption by up to 0.02 eV (2.5%), a wider cell (where the site was the same) by 0.009 eV (1.1%), and more held layers by 0.01 eV (1.2%), where the percentages are of those energies' mean size.", "series": ["Thermal ALD on NiSi₂(111) with SiCl4 and then H2, in which the metal's precursor changes", "Thermal ALD on NiSi₂(111) from Ni(EtCp)2, in which the co-reactant changes", "Thermal ALD from Ni(EtCp)2 and SiCl4 and then H2, in which the film or its face changes"], "conditions": "Ni(EtCp)2 at 10 Pa for 2 s, then SiCl4 at 100 Pa for 10 s, then H2 at 100 Pa for 10 s, each followed by 5 s in vacuum.", "method": {"slab": "The slab was cut from the crystal at rev-vdW-DF2's lattice (a = 5.437 Å), and is 10.9 Å thick, with its lowest 50% of atoms held and Si outermost. In rev-vdW-DF2 it had the lowest surface energy of 18 endings of 9 low-index faces that aren't polar, each in its smallest cell, at chemical potentials midway between those of the film's equilibria with its two neighbouring solids.", "dft": "Plane-wave PAW DFT in our DFT code. Each adsorbed fragment and each step was calculated alone on a slab about 11 to 14 Å wide. Learned potentials proposed poses and paths, and rev-vdW-DF2 gave the structures and the adsorbates' harmonic vibrations. r²SCAN+rVV10, optB88-vdW and RPBE are single points on those. optB88-vdW is close kin to rev-vdW-DF2, so their agreement shows little. RPBE has no dispersion, and can leave a molecule unbound on those structures, which acts as a false barrier to its landing, so its kinetics means little for bulky precursors.", "network": "The steps were listed by rule: the loss of each ligand, the scissions of small fragments, chosen transfers of H and of ligands, and the ways to volatile products. A step outside that list may be faster. A metal complex or silane that any of our cycles doses is taken only in the pose in which it lands, even where a step makes it on the face. Some have a form that is lower by 0.2 to about 2 eV, so such a step can be far too slow. A larger ligand breaks down only by the one or two routes that a rough search with the learned potential PET-MAD found easiest, and takes H in one order. That choice matters: for one Ru precursor, adding other cycles' carbon fragments cut the growth 7 to 600 times, and the precursor's own deposition thousands of times.", "rates": "Harmonic transition-state theory, on the adsorbates' own modes less a saddle's lowest, with those under 50 cm⁻¹ raised to that, and ideal gases with their full entropy. There's no tunnelling, and equivalent paths count once. Diffusion and a molecule's landing in its adsorbed state are assumed to have no barrier. An atom joins or leaves a solid, with no barrier, as a bare adatom. On a flat face a lone one usually lies well above the solid, so the last ligand may leave more easily at a real step or island. A metal atom can also do so with one of the face's O, as at a kink, and in a further run with one halogen. Either can give etching, which may or may not be real. Where DFT's layers of a compound film's own elements, or of Al or Zn, gather into islands, atoms also pass straight between those and the solids, which can speed etching as well as growth, though a step's values are a lone adatom's. Other atoms first have to leave theirs.", "simulation": "Our own mean-field rate equations, with 15 sites a nm² and nothing fitted to measurements, ran from the clean face for up to 100 cycles. Residues can go on building up for thousands, so even a growth that isn't marked as still changing may later fall, or stop. By-products never return, one with a metal, Si or B but no C or H leaves no faster than its vapour pressure in that functional allows (where it isn't also a reactant, and the calculated solids and 100 Pa of O2 can make it up; RPBE's is often many powers of ten above the others', and can give false etching), and the face keeps its structure. In a cycle, residues stay on top and block the face, and a solid that their chemical potentials favour is only noted. The precursor was also run by itself, on the steps that all its cycles on this face share, and once more with its metal's carbides, nitrides, oxides and phosphides free to grow and one atomic layer of the film within reach. Any carbon of its own can also become graphite, with no barrier, in a third such run, and in no other. In those three its own O, and its N except on a nitride, are crowded as its other fragments are. No other solid has a surface of its own, so the model can miss the growth of an oxide that ends a real window. The cycles ended sooner only where they repeated exactly, or were very slow to integrate. Any others are marked as still changing if their deposit varied by over 5% plus 0.005 atoms a nm² in the last 30, unless they swing. A swing's mean can depend on the time steps. The metal and each calculated compound of the film's two elements can grow, with no barrier to nucleation or to mixing, though a bare metal atom reaches a compound only through its pure solid, and one atomic layer of the earlier film can react in each cycle, or in the whole of a reactant's run by itself. Many windows rest on that depth. Si or B that nothing takes up stays adsorbed, so its dose limits itself by assumption. Bare foreign adatoms that are under 1e-20 a site name no solid, unless the face also holds islands of them, or bare carbon chains.", "crowding": "A fragment's binding weakens as in DFT's layers of it, or of one with the same two or more atoms other than H, and steeply beyond the densest, which a small cell can make too sharp for a large ligand. Any other, and NH3, is raised by the layer's spreading pressure times its van der Waals footprint, and if it's volatile by at most its binding. Any attraction in DFT's layers is left out, unless single atoms gather into islands. A gas with a calculated vapour pressure counts as volatile above 1e-4 Pa, a sharp switch that can itself start or stop the growth. Only this cycle's own layers lend their curves, so another cycle on this face may crowd the same fragment differently. A molecule that may lie on top of the layer takes almost no room, so one that evaporates slowly can pile up past a layer. A metal complex's saddle is raised as its reactants are, and any other by the mean of its two sides. There are no hydrogen bonds between unlike species, so NH3 and H2O are hindered too much. In 5678 of our rev-vdW-DF2 calculations of a fragment or a saddle in a layer of another, made after this rule was chosen, the mean rise was 0.52 eV, and 0.80 eV by this rule, whose mean error was 0.50 eV (77% of the rises' mean size). 40% of those layers were of O, CO, Cl or F, and 75% on pure metals. A full layer can jam, since a step's products need their whole size in it, which can give a false lack of growth. Growth can be very sensitive to those sizes: making one residue 7% smaller cut one cycle's a hundredfold, and giving fragments that differ only in H their own sizes, in place of one, moved some onsets by over 200 K, in several functionals alike. The model also assumes that H crowds only H, that bare metal atoms crowd only each other, that a co-reactant's own O, N, halogen, Si, B, Al or Zn species crowd only each other (but for O beside a halide or oxide precursor), and that all the rest crowd each other. In DFT's layers those groups do crowd each other. The assumption stands in for a real layer's defects and for reactions on top of it, so the groups' amounts can add up to more than a real face holds. One further run has a single group. Where a layer was calculated in two cells, and its lone fragment binds more strongly in the wider one than in the narrower, that gain is left out, as is any smaller repulsion."}, "checks_against_measurements": ["This model missed our pass mark against published processes (70% of each outcome right, and temperatures within 50 K, better than guessing their median and 75% in order). So did an earlier version, whose cases guided its changes. It ran at its own doses, on flat faces, and is fitted to no case, but wasn't built blind to any. Growth counted, self-limited or not, at any temperature that the paper tried, unless one foreign solid stayed favoured. The figures are rev-vdW-DF2's. Its new cases are too few for a pass. Of 6 processes that grew the metal, it grew it in 3, but all of those are just old cases with one more dose. In 6 that grew an oxide or a nitride, it grew no metal, but nothing else either. For 7 precursors, its temperatures of decomposition were a mean 219 K from the published ones (42% of the absolute temperature; +162 K with its sign), or 120 K (23%; +40 K) if their carbon can become graphite, against 85 K for guessing their median. Many of the published ones are only upper bounds, and one is disputed. On the old cases, which are no test of the changes, it grew the metal in 19 of the 24 that did (RPBE in 4, and rev-vdW-DF2 in 2 if every adsorbate crowds every other), and wrongly in 3 of the 11 that didn't. It was off by 78 K (16%; +58 K) in 18 lowest reported temperatures of growth, against 47 K for guessing, and by 267 K (50%; +255 K) in 8 of decomposition, or 126 K (24%; +37 K) with graphite, against 86 K. Temperatures outside 50 to 650 °C count as those ends, and without graphite 9 of the 15 precursors didn't decompose below 650 °C. Most of the processes that grew the metal burn the ligands of Ru, Rh or Ir, and none confirms the model's growth from a chloride, or of a silicide or an aluminide.", "Against the tabulated enthalpies of 26 whole reactions of 12 precursors (halides, carbonyls and RuO₄), for each molecule of precursor, the mean absolute error was 1.57 eV (47% of the mean size) in rev-vdW-DF2, 1.59 (47%) in r²SCAN+rVV10, 1.94 (57%) in optB88-vdW and 1.76 (52%) in RPBE. Every one was too far uphill in every method, so the methods' spread doesn't show this error. VASP repeated three of them in all but RPBE, and was a further 0.05 to 0.36 eV uphill (2% to 13% of the error). In rev-vdW-DF2, 93 differences between them of over 0.3 eV (5.1 on average) were 15% off, and 95% had the right sign. So rev-vdW-DF2 missed our pass mark (0.5 eV and 15%). For 3 that burn two precursors' ligands, the mean absolute error was 5.53 eV (8.9% of the mean size) in rev-vdW-DF2, 4.46 (7.1%) in r²SCAN+rVV10, 5.67 (9.1%) in optB88-vdW and 4.88 (7.8%) in RPBE. So rev-vdW-DF2 missed our pass mark (the same).", "Against 15 barriers of small molecules on Ru, Rh, Ir and NiAl, derived from measurements (three are those of functionals that match molecular beams, one of them RPBE), the mean absolute error was 0.41 eV (46% of the mean size) in rev-vdW-DF2, 0.50 (55%) in r²SCAN+rVV10, 0.35 (39%) in optB88-vdW and 0.16 (18%) in RPBE. On average rev-vdW-DF2 put the 7 from the gas 0.56 eV (77%) too low, the 5 splittings on the surface 0.29 eV (31%) too low and the 3 recombinations 0.28 eV (22%) too high. In rev-vdW-DF2, 29 differences between them of over 0.2 eV (0.87 on average) were 58% off, and 86% had the right sign. So rev-vdW-DF2 missed our pass mark (0.2 eV and 25%, with differences under 50% off and 85% right in sign). RPBE met it. Trends between faces are barely tested. No measured case had a halogen, a precursor or a large ligand, or was on Mo or a silicide.", "Against 9 binding energies of H, O and small molecules on Ru, Rh and Ir, derived from measurements, the mean absolute error was 0.33 eV (29% of the mean size) in rev-vdW-DF2, 0.49 (43%) in r²SCAN+rVV10, 0.33 (29%) in optB88-vdW and 0.29 (25%) in RPBE. In rev-vdW-DF2, all of them were too strong. RPBE's error is mostly that of NH₃ and two alkanes, which it binds too weakly or not at all. In rev-vdW-DF2, 7 differences between them of over 0.2 eV (0.61 on average) were 25% off, and 100% had the right sign. So rev-vdW-DF2 missed our pass mark (0.2 eV and 25%, with differences under 50% off and 85% right in sign). Trends between faces are barely tested. No measured case had a halogen, a precursor or a large ligand, or was on Mo or a compound."], "this_network": {"fragments": 80, "steps": {"with a saddle": 99, "with no saddle on their lowest proposed path": 3, "with an estimated top": 3, "dropped, since a fragment of theirs falls apart by itself": 1}, "layers": 13}, "how_steps_are_given": "Each functional's list is the reaction energy and the barrier (electronic, in eV), and log10 of the rate constant per second at 200, 300 and 400 °C. All are for the bare face, and count from reactants that lie apart, so crowding changes them. A rate is the constant times each reactant's coverage, and a landing's is for one site at its dose's pressure. The bonds and the prefactor are rev-vdW-DF2's, and the prefactor goes with the electronic barrier at 300 °C. The lists of fastest steps rank only scissions, chosen transfers and desorption, and not additions or most other reverse steps, which may be faster.", "cycle": {"simulation": "rev-vdW-DF2's at 150 °C", "outcome": "unlimited growth, off the film's composition", "its last cycle's balance for each Ni atom, to two figures, without traces but with side reactions, which an endless supply of gas can make huge": "Ni(EtCp)2(g) → Ni(s) + 2 cyclo[C(CHCH3)CHCHCHCH](g) + 0.99 H2(g)", "route": "One closed route along that cycle's net flows, for one unit of Ni. Others run beside it, so its net reaction needn't be the balance. On balance this route takes up no SiCl4 and H2.", "net": {"reaction": "Ni(EtCp)2(g) → Ni(s) + 2 cyclo[C(CHCH3)CHCHCHCH](g) + H2(g)", "electronic energy, and free energy at 200, 300 and 400 °C with each gas at 1 bar, in eV": {"rev-vdW-DF2": [1.43, -0.26, -0.55, -0.84], "r²SCAN+rVV10": [2.06, 0.37, 0.08, -0.21], "optB88-vdW": [1.38, -0.32, -0.61, -0.9], "RPBE": [1.06, -0.63, -0.93, -1.22]}, "agreement": "The functionals disagree on the sign at 300 °C, where they differ by up to 1.01 eV, or 186% of its mean size.", "by_other_methods": {"about": "Enthalpy at 298 K, partly from measurement. The gases and the solid's free atoms are in each method, in Gaussians, with rev-vdW-DF2's vibrations. The atoms condense by their elements' measured enthalpies of sublimation (CRC Handbook, 2000), and a compound forms from its elements in rev-vdW-DF2. It has no spin–orbit coupling, whose lowering of a heavy atom would put deposition further downhill. No rate or simulation uses it. Against the tabulated enthalpies of 12 reductions of gaseous halides and oxides by H₂, the mean absolute error was 0.46 eV (20% of the mean size) in ωB97M-V, 0.55 (23%) in ωB97M(2) and 0.35 (15%) in CCSD(T). So ωB97M-V missed our pass mark (0.5 eV and 15%). On the 26 reactions by which the slabs' methods were checked, the mean absolute error was 0.72 eV (21% of the mean size) in ωB97M-V, 0.85 (25%) in ωB97M(2) and 0.32 (9.4%) in CCSD(T). On the 3 that burn ligands, the mean absolute error was 1.68 eV (2.7% of the mean size) in ωB97M-V, 1.68 (2.7%) in ωB97M(2) and 0.32 (2.1%) in CCSD(T) (on the 1 that gave a value). No scored case had Rh or Ir. The double hybrid ωB97M(2) can break down on Ni and Co complexes: it gives 4.0 eV for Ni(CO)4 → Ni + 4 CO, over twice CCSD(T)'s 1.9. No scored case had Co.", "enthalpy_at_25_°C_eV": {"ωB97M-V": 1.56, "ωB97M(2)": 2.49}}}, "doses": [{"dose": "Ni(EtCp)2", "sum": "Ni(EtCp)2(g) → Ni(s) + 2 cyclo[C(CHCH3)CHCHCHCH](g) + H2(g)", "steps": [{"step": "Ni(EtCp)2(g) → Ni(EtCp)2*", "rev-vdW-DF2": [-1.56, 0.0, 3.7, 3.7, 3.6], "r²SCAN+rVV10": [-1.45, 0.0, 3.7, 3.7, 3.6], "optB88-vdW": [-1.65, 0.0, 3.7, 3.7, 3.6], "RPBE": [-0.11, 0.0, -3.0, -3.0, -2.9]}, {"step": "Ni(EtCp)2* → Ni(cyclo[C(CHCH3)CHCHCHCH])(EtCp)* + H*", "rev-vdW-DF2": [-1.51, 0.62, 8.2, 9.0, 9.7], "r²SCAN+rVV10": [-1.64, 0.68, 7.5, 8.5, 9.2], "optB88-vdW": [-1.59, 0.62, 8.1, 9.0, 9.7], "RPBE": [-0.67, 0.62, 8.2, 9.1, 9.7], "bonds_at_the_saddle": "C–H 1.62 Å", "log10_prefactor": 14.5}, {"step": "Ni(cyclo[C(CHCH3)CHCHCHCH])(EtCp)* → Ni(EtCp)* + cyclo[C(CHCH3)CHCHCHCH]*", "rev-vdW-DF2": [-0.72, 0.05, 12.0, 12.1, 12.2], "r²SCAN+rVV10": [-0.71, 0.05, 12.0, 12.1, 12.2], "optB88-vdW": [-0.6, 0.04, 12.1, 12.2, 12.3], "RPBE": [-0.84, 0.02, 12.4, 12.4, 12.4], "bonds_at_the_saddle": "Ni–C 2.87 Å", "log10_prefactor": 12.5}, {"step": "Ni(EtCp)* → Ni(cyclo[C(CHCH3)CHCHCHCH])* + H*", "rev-vdW-DF2": [-0.09, 0.93, 5.0, 6.5, 7.6], "r²SCAN+rVV10": [-0.2, 0.99, 4.4, 6.0, 7.2], "optB88-vdW": [-0.13, 0.92, 5.1, 6.6, 7.7], "RPBE": [0.06, 0.94, 4.9, 6.4, 7.5], "bonds_at_the_saddle": "C–H 1.63 Å", "log10_prefactor": 14.7}, {"step": "Ni(cyclo[C(CHCH3)CHCHCHCH])* → Ni* + cyclo[C(CHCH3)CHCHCHCH]*", "rev-vdW-DF2": [0.05, 0.06, 11.7, 11.8, 11.9], "r²SCAN+rVV10": [0.06, 0.09, 11.4, 11.6, 11.7], "optB88-vdW": [0.06, 0.07, 11.7, 11.8, 11.9], "RPBE": [0.02, 0.07, 11.6, 11.7, 11.8], "bonds_at_the_saddle": "Ni–C 2.65 Å", "log10_prefactor": 12.4}, {"step": "cyclo[C(CHCH3)CHCHCHCH]* → cyclo[C(CHCH3)CHCHCHCH](g)", "times": "2", "rev-vdW-DF2": [2.21, 2.21, -4.0, 0.0, 2.8], "r²SCAN+rVV10": [2.45, 2.45, -6.5, -2.1, 1.0], "optB88-vdW": [2.22, 2.22, -4.1, -0.1, 2.7], "RPBE": [0.88, 0.88, 10.2, 11.7, 12.7], "log10_prefactor": 19.4}, {"step": "2 H* → H2*", "rev-vdW-DF2": [0.52, 1.32, 0.0, 2.3, 3.9], "r²SCAN+rVV10": [0.79, 1.58, -2.8, 0.0, 1.9], "optB88-vdW": [0.54, 1.36, -0.5, 1.9, 3.5], "RPBE": [0.45, 1.36, -0.5, 1.9, 3.5], "bonds_at_the_saddle": "H–H 1.08 Å", "log10_prefactor": 13.9}, {"step": "H2* → H2(g)", "rev-vdW-DF2": [0.05, 0.05, 11.3, 11.2, 11.1], "r²SCAN+rVV10": [0.04, 0.04, 11.4, 11.3, 11.2], "optB88-vdW": [0.06, 0.06, 11.1, 11.1, 11.0], "RPBE": [-0.02, 0.0, 12.0, 11.8, 11.6], "log10_prefactor": 11.6}, {"step": "Ni* → Ni(s)", "reaction_energy_eV": {"rev-vdW-DF2": 0.28, "r²SCAN+rVV10": 0.28, "optB88-vdW": 0.23, "RPBE": 0.4}}]}]}, "competing_reactions": {"fastest_steps_of_each_reactant_and_ligand": {"Ni(EtCp)2*": [{"step": "Ni(EtCp)2* → Ni(cyclo[C(CHCH3)CHCHCHCH])(EtCp)* + H*", "values": "as above"}, {"step": "Ni(EtCp)2* → Ni(EtCp)2(g)", "rev-vdW-DF2": [1.56, 1.56, 4.3, 7.1, 8.9], "r²SCAN+rVV10": [1.45, 1.45, 5.4, 8.0, 9.7], "optB88-vdW": [1.65, 1.65, 3.4, 6.2, 8.2], "RPBE": [0.11, 0.11, 13.0, 13.1, 13.1], "log10_prefactor": 20.7}, {"step": "Ni(EtCp)2* → Ni(EtCp)* + (EtCp)*", "note": "Its top isn't a converged saddle, but is held where a learned potential's was.", "rev-vdW-DF2": [-1.87, 0.8, 5.4, 6.8, 7.8], "r²SCAN+rVV10": [-1.85, 0.81, 5.2, 6.7, 7.7], "optB88-vdW": [-1.85, 0.73, 6.1, 7.3, 8.3], "RPBE": [-1.41, 0.77, 5.6, 7.0, 7.9], "log10_prefactor": 13.8}], "SiCl4*": [{"step": "SiCl4* → SiCl4(g)", "rev-vdW-DF2": [0.4, 0.4, 12.0, 12.6, 12.9], "r²SCAN+rVV10": [0.42, 0.42, 11.8, 12.4, 12.8], "optB88-vdW": [0.52, 0.52, 10.8, 11.6, 12.1], "RPBE": [-0.23, 0.0, 13.0, 13.1, 13.1], "log10_prefactor": 16.1}, {"step": "SiCl4* → SiCl3* + Cl*", "rev-vdW-DF2": [-1.06, 0.61, 5.9, 7.0, 7.8], "r²SCAN+rVV10": [-1.16, 0.79, 4.0, 5.4, 6.4], "optB88-vdW": [-1.07, 0.62, 5.8, 7.0, 7.8], "RPBE": [-0.8, 1.05, 1.3, 3.2, 4.5], "bonds_at_the_saddle": "Si–Cl 2.27 Å", "log10_prefactor": 12.4}], "H2*": [{"step": "H2* → H2(g)", "values": "as above"}, {"step": "H2* → 2 H*", "rev-vdW-DF2": [-0.52, 0.8, 1.8, 3.0, 3.9], "r²SCAN+rVV10": [-0.79, 0.79, 1.9, 3.2, 4.0], "optB88-vdW": [-0.54, 0.83, 1.5, 2.8, 3.7], "RPBE": [-0.45, 0.91, 0.6, 2.1, 3.1], "bonds_at_the_saddle": "H–H 1.08 Å", "log10_prefactor": 10.1}], "(EtCp)*": [{"step": "(EtCp)* → cyclo[C(CHCH3)CHCHCHCH]* + H*", "rev-vdW-DF2": [-0.36, 0.75, 5.7, 6.8, 7.6], "r²SCAN+rVV10": [-0.5, 0.72, 5.9, 7.0, 7.8], "optB88-vdW": [-0.33, 0.8, 5.1, 6.3, 7.2], "RPBE": [-0.09, 0.98, 3.2, 4.7, 5.9], "bonds_at_the_saddle": "C–H 1.56 Å", "log10_prefactor": 13.3}]}, "the_precursor_alone": {"about": "One dose and purge of the precursor on the clean face at 400 °C, in rev-vdW-DF2's simulation.", "gases_given_off_less_taken_up_per_nm2": {"cyclo[C(CHCH3)CHCHCHCH](g)": 1600, "Ni(EtCp)2(g)": -820, "H2(g)": 770, "EtCpH(g)": 52, "cyclo[C(CH2CH3)CH2CH2CH2CH](g)": 0.013}, "left_on_each_nm2": {"Ni*": 16, "cyclo[C(CHCH)CCCHCH]*": 0.065}, "one_of_its_routes": "Ni(EtCp)2(g) → Ni(s) + 2 cyclo[C(CHCH3)CHCHCHCH](g) + H2(g)", "steps": [{"step": "Ni(EtCp)2(g) → Ni(EtCp)2*", "values": "as above"}, {"step": "Ni(EtCp)2* → Ni(cyclo[C(CHCH3)CHCHCHCH])(EtCp)* + H*", "values": "as above"}, {"step": "Ni(cyclo[C(CHCH3)CHCHCHCH])(EtCp)* → Ni(EtCp)* + cyclo[C(CHCH3)CHCHCHCH]*", "values": "as above"}, {"step": "Ni(EtCp)* → Ni(cyclo[C(CHCH3)CHCHCHCH])* + H*", "values": "as above"}, {"step": "Ni(cyclo[C(CHCH3)CHCHCHCH])* → Ni* + cyclo[C(CHCH3)CHCHCHCH]*", "values": "as above"}, {"step": "cyclo[C(CHCH3)CHCHCHCH]* → cyclo[C(CHCH3)CHCHCHCH](g)", "times": "2", "values": "as above"}, {"step": "2 H* → H2*", "values": "as above"}, {"step": "H2* → H2(g)", "values": "as above"}, {"step": "Ni* → Ni(s)", "values": "as above"}]}, "by_thermodynamics": {"about": "Each reactant's most favourable overall reaction by itself or with the film, whatever its rate, among the calculated solids and this network's gases, by rev-vdW-DF2's free energy at 300 °C.", "Ni(EtCp)2": {"reaction": "15 NiSi2(s) + Ni(EtCp)2(g) → 16 NiSi(s) + 14 SiC(s) + 9 H2(g)", "electronic energy, and free energy at 200, 300 and 400 °C with each gas at 1 bar, in eV": {"rev-vdW-DF2": [-9.61, -14.82, -15.48, -16.17], "r²SCAN+rVV10": [-8.69, -13.9, -14.57, -15.25], "optB88-vdW": [-11.06, -16.27, -16.93, -17.62], "RPBE": [-4.65, -9.86, -10.52, -11.21]}, "agreement": "The functionals agree on the sign at 300 °C, where they differ by up to 6.41 eV, or 45% of its mean size."}, "SiCl4": "none", "H2": "none"}, "decomposition_in_the_gas": {"method": "Single points in Gaussian bases in our DFT code, on PBE0-D3(BJ) structures, for the single steps that a search with the learned potential OrbMol-v2 found likeliest. Saddles have transition-state theory's rates, and bonds that break without one a ceiling, from rejoining at every collision. The rates are for 10 Pa of the vapour in 100 Pa of N2, and are forward ones alone, so less is lost where the products rejoin. Surfaces, chains and routes of several steps aren't counted, and can be far faster. Against 5 measured rates of silanes' and aluminium alkyls' eliminations at high pressure, the rates were off by a mean factor of 18.1 in ωB97M-V, 19.8 in PBE0-D3(BJ) and 86.0 in r²SCAN-D4. As free-energy barriers, in ωB97M-V, 8 differences between them of over 0.2 eV (0.68 on average) were 29% off, and 100% had the right sign. So ωB97M-V missed our pass mark (tenfold, with differences under 50% off and 85% right in sign). No transition metal's rate was checked, nor the slowing at low pressure. These rates aren't in the simulation.", "Ni(EtCp)2": {"fastest_at_400_°C": "Ni(EtCp)2 → NiH(EtCp) + cyclo[C(CHCH3)CHCHCHCH]", "log10 of a ceiling on the calculated channels' forward rate per second at 200, 300 and 400 °C": {"ωB97M-V": [-12.8, -8.1, -4.6], "PBE0-D3(BJ)": [-11.4, -7.0, -3.7], "r²SCAN-D4": [-8.5, -4.0, -0.8], "ωB97M(2)": [-11.2, -6.0, -2.4]}}, "SiCl4": {"fastest_at_400_°C": "SiCl4 → SiCl3 + Cl", "log10 of a ceiling on the calculated channels' forward rate per second at 200, 300 and 400 °C": {"ωB97M-V": [-33.7, -25.2, -19.3], "PBE0-D3(BJ)": [-31.8, -23.6, -18.0], "r²SCAN-D4": [-31.6, -23.5, -17.9], "ωB97M(2)": [-33.3, -24.9, -19.1], "CCSD(T)": [-32.7, -24.4, -18.6]}}, "H2": {"fastest_at_400_°C": "H2 → 2 H", "log10 of a ceiling on the calculated channels' forward rate per second at 200, 300 and 400 °C": {"ωB97M-V": [-39.8, -31.6, -25.8], "PBE0-D3(BJ)": [-38.0, -30.1, -24.5], "r²SCAN-D4": [-39.4, -31.3, -25.6], "ωB97M(2)": [-39.8, -31.6, -25.8], "CCSD(T)": [-40.2, -31.9, -26.1]}}}}, "simulated_growth": {"about": "Simulated every 25 °C. Growth is the metal's atoms a nm² in the last cycle, and counts from 0.15. It's unlimited, as in chemical vapour deposition, if it's over 30 or if a dose of the precursor by itself still deposits over a quarter as much after 200 to 1,900 s of it, on the shared steps, which lack any traps or routes that this cycle's add. That deposit may then still be changing, by tenfold or more. What one reactant deposits otherwise is named at about that share, and etching is a net loss of the metal. Such rates assume an endless supply of gas. Self-limited growth needn't be saturated, since the cycle may clear the residues that stop a reactant by itself. A window is where growth is self-limited, the metal's share of the deposit is within 9 at.% of the film's, the precursor doesn't go on depositing with its residues, and no foreign solid is named. One is named only if it's favoured at the end of every dose (in unlimited growth, of the precursor's), among the elements and the incomplete set of compounds, nearly all binary, that were calculated. The face also has to hold over one atom a nm² of each of its foreign elements, even if only in whole ligands, so a solid may be favoured within a window too. Of several, the one that gains most for each of its atoms is named, though another may be more stable. Wherever growth passed those tests as self-limited, up to five cycles were also run with the precursor's dose 100 times as long, and likewise with that of any co-reactant with Al or Zn. The precursor's part of a deposit is its metal, and that co-reactant's is all the rest. Unless that part was then under 4.5 atoms a nm², or under 7.5 times the usual growth, whole runs followed with the dose 10 and 100 times as long, and one that swings gives its mean. A rise from one length to the next is steep if each usual dose's length adds over 0.15 atoms a nm², and over a quarter of the usual growth. Growth doesn't count as self-limited where that part passes 45 atoms a nm² (80 for the precursor on a metal, with a co-reactant of Si or B, or with one of Al or Zn where the precursor alone deposits under 0.15) with or after a steep rise, even if it then levels off. Where the hundredfold dose gave under 45, but over 13.5 and over 22.5 times the usual growth, a dose 1,000 times as long was run too, which counts only if its own rise is steep. All those runs start from the clean face, which a longer dose can poison sooner, so a rise can be missed. The amounts are given up to 400 °C, and not for the further runs. All four functionals put every checked deposition from a halide, a carbonyl or RuO4 too far uphill, by about half of its enthalpy's mean size, so a lack of growth, or etching, may be false even where they agree.", "doubt": "Any metal from the precursor by itself grows at this compound face's rates, though it would soon cover the face, so such growth may be false. The precursor's carbon has no sink in the model's main runs, so any that stays shuts the face, and limits the growth by assumption. A lack of deposition by the precursor alone, or a window's upper end, is therefore no sign that it's stable. In the other limit, if its carbon can also become graphite with no barrier, which may be too easy, the precursor alone first goes on depositing at 150 °C in rev-vdW-DF2. Only bare C atoms and chains become graphite, so any other fragments can jam the face, and delay that by over 100 K. Growth counts as self-limited at 500 to 625 °C in r²SCAN+rVV10, though it's unlimited at a lower temperature. Only thresholds tell the two apart, so it may still rise in step with the dose. At 100 °C in optB88-vdW, where no growth is given, Ni starts to deposit within 200 more cycles, though perhaps not as the pure film. A functional was run so long at one temperature at most, so growth may start late at others too. Near or below the simulated amounts of Ni*, DFT's layers rebuild the face or react, so their saturation is unsure, and a real face may go on reacting.", "rev-vdW-DF2": {"outcomes": {"50 to 125 °C": "no growth of NiSi2", "150 to 225 °C": "unlimited growth, off the film's composition", "250 to 350 °C": "unlimited growth, off the film's composition, with solid C favoured", "375 to 425 °C": "unlimited growth, off the film's composition", "450 to 650 °C": "unlimited growth, off the film's composition, with solid C favoured"}, "°C": [100, 150, 200, 250, 300, 350, 400], "Ni in a cycle": [0.066, 0.21, 2.0, 13, 68, 260, 740], "Si in a cycle": [0, 0, 0, 0.0059, 0.064, 0.37, 0.91], "Ni from the precursor alone, with no sink for its carbon": [0.02, 0.21, 2.0, 13, 68, 270, 760], "Ni from the precursor alone, if its residues can form solids, and its carbon graphite, with no barrier": [0.02, 0.21, 2.0, 13, 68, 270, 750], "earlier_cycles_that_did_grow_where_the_last_doesn't,_if_ten_or_more": {"125 °C": 42}, "C left in broken ligands by its first dose": [18, 17, 15, 14, 7.8, 2.4, 0.48], "at_125_°C_where_the_cycles_give_no_growth": {"left_on_each_nm2": {"Ni*": 14, "Cl*": 3.5, "H*": 2.5, "cyclo[C(CHCH3)CHCHCHCH]*": 2.2}, "most_limiting_step": "cyclo[C(CHCH3)CHCHCHCH]* → cyclo[C(CHCH3)CHCHCHCH](g), in the dose and purge of Ni(EtCp)2. Its barrier on the bare face is 2.21 eV. Made ten times faster both ways, it raises the growth a few cycles later from 0.0088 to 0.058, the most of 8 tried that pile up no residue. Over the last 20 of 200 more cycles the mean growth is 0.17 with that haste, and 0.068 without."}}, "r²SCAN+rVV10": {"outcomes": {"50 to 250 °C": "no growth of NiSi2", "275 °C": "unlimited growth, off the film's composition", "300 to 475 °C": "unlimited growth, off the film's composition, with solid C favoured", "500 °C": "self-limited growth, off the film's composition, with solid C favoured", "525 to 550 °C": "self-limited growth, off the film's composition, with solid SiC favoured", "575 to 625 °C": "self-limited growth, off the film's composition, with solid C favoured"}, "°C": [100, 150, 200, 250, 300, 350, 400], "Ni in a cycle": [0, 0.016, 0.018, 0.14, 1.2, 6.2, 21], "Si in a cycle": [0, 0, 0, 0, 0, 0.023, 0.1], "Ni from the precursor alone, with no sink for its carbon": [0, 0.0096, 0.02, 0.14, 1.1, 6.1, 22], "Ni from the precursor alone, if its residues can form solids, and its carbon graphite, with no barrier": [0, 0.0096, 0.02, 0.14, 1.1, 6.1, 22], "still_changing_in_the_last_cycle": "200 to 225 and 450 to 550 °C", "earlier_cycles_that_did_grow_where_the_last_doesn't,_if_ten_or_more": {"200 °C": 59, "225 °C": 19, "250 °C": 24}, "C left in broken ligands by its first dose": [18, 18, 18, 15, 11, 5.6, 5.2], "at_250_°C_where_the_cycles_give_no_growth": {"left_on_each_nm2": {"Ni*": 16, "NiCl*": 2.3, "Ni(cyclo[C(CHCH3)CHCHCHCH])*": 2.0, "H*": 1.1}, "most_limiting_step": "cyclo[C(CHCH3)CHCHCHCH]* → cyclo[C(CHCH3)CHCHCHCH](g), in the dose and purge of Ni(EtCp)2. Its barrier on the bare face is 2.45 eV. Made ten times faster both ways, it raises the growth a few cycles later from 0.14 to 0.47, the most of 4 tried that pile up no residue. Over the last 20 of 200 more cycles the mean growth is 0.47 with that haste, and 0.14 without."}}, "optB88-vdW": {"outcomes": {"50 to 100 °C": "no growth of NiSi2", "125 to 200 °C": "unlimited growth, off the film's composition", "225 to 350 °C": "unlimited growth, off the film's composition, with solid C favoured", "375 to 500 °C": "unlimited growth, off the film's composition", "525 to 650 °C": "unlimited growth, off the film's composition, with solid C favoured"}, "°C": [100, 150, 200, 250, 300, 350, 400], "Ni in a cycle": [0.0089, 0.92, 7.1, 44, 200, 710, 2000], "Si in a cycle": [0, 0, 0, 0.015, 0.11, 0.56, 1.1], "Ni from the precursor alone, with no sink for its carbon": [0.098, 0.92, 7.1, 44, 200, 740, 2000], "Ni from the precursor alone, if its residues can form solids, and its carbon graphite, with no barrier": [0.098, 0.92, 7.1, 44, 200, 740, 2000], "still_changing_in_the_last_cycle": "75 °C", "earlier_cycles_that_did_grow_where_the_last_doesn't,_if_ten_or_more": {"100 °C": 42}, "C left in broken ligands by its first dose": [24, 17, 13, 13, 7.0, 1.6, 0.19], "at_100_°C_where_the_cycles_give_no_growth": {"left_on_each_nm2": {"Ni*": 14, "H*": 7.4, "Cl*": 3.8, "cyclo[C(CHCH3)CHCHCHCH]*": 3.1}, "Ni in a cycle, as the mean of the last 20 of 200 more": 0.18, "most_limiting_step": "cyclo[C(CHCH3)CHCHCHCH]* → cyclo[C(CHCH3)CHCHCHCH](g), in the dose and purge of Ni(EtCp)2. Its barrier on the bare face is 2.22 eV. Made ten times faster both ways, it raises the growth a few cycles later from 0.0088 to 0.11, the most of 8 tried that pile up no residue. Over the last 20 of 200 more cycles the mean growth is 0.33 with that haste, and 0.18 without."}}, "RPBE": {"outcomes": {"50 to 650 °C": "no growth of NiSi2"}, "°C": [100, 150, 200, 250, 300, 350, 400], "Ni in a cycle": [0, 0, 0, 0, 0, 0, 0], "Si in a cycle": [0, 0, 0, 0, 0, 0, 0], "Ni from the precursor alone, with no sink for its carbon": [0, 0, 0, 0, 0, 0, 0], "Ni from the precursor alone, if its residues can form solids, and its carbon graphite, with no barrier": [0, 0, 0, 0, 0, 0, 0], "C left in broken ligands by its first dose": [0, 0, 0, 0, 0, 0, 0], "at_400_°C_where_the_cycles_give_no_growth": {"left_on_each_nm2": {"Si*": 1.5}, "most_limiting_step": "Ni(EtCp)2* → Ni(cyclo[C(CHCH3)CHCHCHCH])(EtCp)* + H*, in the dose and purge of Ni(EtCp)2. Its barrier on the bare face is 0.62 eV. Made ten times faster both ways, it raises the growth a few cycles later from 1.2e-05 to 0.00012, the most of 9 tried that pile up no residue. Over the last 20 of 200 more cycles the mean growth is 0.00012 with that haste, and 1.2e-05 without."}}, "rev-vdW-DF2, if every adsorbate crowds every other": {"50 to 650 °C": "no growth of NiSi2"}, "rev-vdW-DF2, if a metal atom can join or leave the film with one halogen, as at a kink": {"50 to 125 °C": "no growth of NiSi2", "150 to 225 °C": "unlimited growth, off the film's composition", "250 to 350 °C": "unlimited growth, off the film's composition, with solid C favoured", "375 to 425 °C": "unlimited growth, off the film's composition", "450 to 650 °C": "unlimited growth, off the film's composition, with solid C favoured"}}, "one_simulated_cycle": {"about": "Cycle 100 of rev-vdW-DF2's simulation at 150 °C, on each nm². Only the largest amounts are given.", "doses": [{"dose": "Ni(EtCp)2", "gases_given_off_less_taken_up": {"cyclo[C(CHCH3)CHCHCHCH](g)": 0.42, "Ni(EtCp)2(g)": -0.21, "H2(g)": 0.05}, "left_after_its_purge": {"Ni*": 16, "NiCl*": 4.2, "Ni(cyclo[C(CHCH3)CHCHCHCH])*": 2.0, "H*": 1.6, "Cl*": 0.25, "cyclo[C(CHCH3)CHCHCHCH]*": 0.071}, "change_in_solids": {"Ni(s)": 0.24}}, {"dose": "SiCl4", "gases_given_off_less_taken_up": {"H2(g)": 0.093}, "left_after_its_purge": {"Ni*": 16, "NiCl*": 4.2, "Ni(cyclo[C(CHCH3)CHCHCHCH])*": 2.0, "H*": 1.5, "Cl*": 0.25}, "change_in_solids": {}}, {"dose": "H2", "gases_given_off_less_taken_up": {"H2(g)": 0.069}, "left_after_its_purge": {"Ni*": 16, "NiCl*": 4.2, "Ni(cyclo[C(CHCH3)CHCHCHCH])*": 2.0, "H*": 1.3, "Cl*": 0.25}, "change_in_solids": {}}]}, "simulated_window_up_to_400_°C": {"rev-vdW-DF2": "none", "r²SCAN+rVV10": "none", "optB88-vdW": "none", "RPBE": "none", "agreement": "No functional has one.", "rev-vdW-DF2, if every adsorbate crowds every other": "none", "rev-vdW-DF2, if a metal atom can join or leave the film with one halogen, as at a kink": "none"}}